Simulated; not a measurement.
{"title": "AsH* → As* + H*, bridging neighbouring atoms of two dimers in one row (Si and Si) on Si(001)-2×1", "sort": "decomposition of an adsorbed fragment", "process": "epitaxy on Si from the vapour, or its doping, pretreatment or contamination", "equation": "AsH* → As* + H*", "surface": "Si(001)-2×1: rows of dimers, eight to a cell. It is clean but for the reacting site. The site is neighbouring atoms of two dimers in one row (Si and Si), which the group bridges. In the equation, * marks a group on the surface.", "series": [{"series": "decomposition of an adsorbed fragment, as the reaction changes (crystal: Si; face: (001)-2×1; cover of the other sites: none; bridging neighbouring atoms of two dimers in one row (Si and Si))", "what_changes": "the reaction", "here": "AsH* → As* + H*"}, {"series": "decomposition of an adsorbed fragment, as the site changes (reaction: AsH* → As* + H*; crystal: Si; face: (001)-2×1; cover of the other sites: none)", "what_changes": "the site", "here": "bridging neighbouring atoms of two dimers in one row (Si and Si)"}, {"series": "decomposition of an adsorbed fragment, as the crystal changes (reaction: AsH* → As* + H*; face: (001)-2×1; cover of the other sites: none; site: neighbouring atoms of two dimers in one row, bridged)", "what_changes": "the crystal", "here": "Si, bridging neighbouring atoms of two dimers in one row (Si and Si)"}, {"series": "decomposition of an adsorbed fragment, as the crystal changes (reaction: AsH* → As* + H*; face: (001)-2×1; cover of the other sites: none; strain: that of growth on Si; bridging neighbouring atoms of two dimers in one row (Si and Si))", "what_changes": "the crystal", "here": "Si"}, {"series": "decomposition of an adsorbed fragment, as the top layers change (reaction: AsH* → As* + H*; crystal: Si; face: (001)-2×1; cover of the other sites: none; site: neighbouring atoms of two dimers in one row, bridged)", "what_changes": "the top layers", "here": "the crystal's own, bridging neighbouring atoms of two dimers in one row (Si and Si)"}], "method": {"slab": "The slab has 7 atomic layers, and was built at the bulk's r²SCAN+rVV10 lattice constants. Its lowest two layers are held, as is the underside's ending of H. The top's reconstruction and cover were chosen, and weren't tested against others. For this record DFT relaxed all but the 64 held atoms of the slab's 146 (Si₁₁₂AsH₃₃), in a periodic cell of 15.37 by 15.37 Å at 90° (2.36 nm²) that is 22.5 Å high.", "dft": "Plane-wave PAW DFT in our DFT code, with a cutoff of 510 eV (around which the plane waves fade out), the single k-point (0.25, 0.25), Gaussian smearing of 0.02 eV and a dipole correction. Structures were converged on r²SCAN+rVV10's own forces, to 0.03 eV/Å unless a doubt says otherwise, by our optimiser, in which a learned potential only chooses the next point. Each energy is then a single point with a search for lower electronic states, magnetic ones included. The values in HSE06-D3(BJ), rev-vdW-DF2 and RPBE are such single points on r²SCAN+rVV10's structures, and not those methods' own minima or saddles. RPBE has no dispersion term, so can put a state that dispersion binds, as it does a large adsorbed molecule, far too high.", "search": "Paths were searched with the potential PET-MAD (PET-MAD-S 1.6, learned from r²SCAN without spin), with D3(BJ) added. From 4 choices of reacting atoms it relaxed 98 poses with the bonds half made, tried to climb from 5 of them to saddles, and drove the bonds from 10 other starts, and found 8 paths, repeats included. The choices were of these sorts: the group's H moves to a surface Si atom that is bonded to its site; the group's H moves to a surface Si atom that is three or more bonds from its site. 2 of the lowest paths were then tried in DFT. The record gives one that runs downhill from the gas if there is one, and otherwise the lowest, preferring those without side reactions. Each saddle has a negative curvature in DFT, and was followed down on both sides. A lower path, or another reaction altogether, may exist. For the product, DFT also began from a like step's form, with this step's elements put in and relaxed on a learned potential.", "zero_point_terms": "They are harmonic, from the vibrations of 8 atoms at and around the reacting bonds, with all the others held. Each is for r²SCAN+rVV10's own states, and needn't suit a method whose value is between others. ", "warnings": "The optimiser's points go through the program's interface for dynamics, which can warn of a trajectory's energy whenever the search jumps to an unrelated structure. A real change of electronic state at a given structure shows against its single point, and is then listed as a doubt."}, "known_errors": ["This sort of step missed our check against measurements. Against a barrier that we estimated from the measured lifetime of SiH₃ on Si(001) and an assumed prefactor, with zero-point terms added and the lowest of our mechanisms, r²SCAN+rVV10 was 0.34 eV too low (36% of its size). On the same structures the error was 0.34 eV (37%) in HSE06-D3(BJ), 0.53 eV (56%) in rev-vdW-DF2, 0.40 eV (43%) in RPBE.", "In 94 random steps of this kind, a second search with two to four times the tries found a path more than 0.1 eV lower, or one with no barrier, in 6, where barriers averaged 1.0 eV. Six slower ones hadn't ended, and neither search can find a mechanism that wasn't among its routes.", "On our structures, mostly of non-metals, VASP's single points repeated 133 of r²SCAN+rVV10's barriers to 0.008 eV on average (1% of their mean size), and 159 reaction energies to 0.012 eV (1%). A finer k-mesh moved such values by under 0.01 eV on average (under 1%), and by 0.17 eV at most.", "Energies are electronic ones, extrapolated to no smearing, with no zero-point, thermal or entropy terms and no spin–orbit coupling. They hold for this slab and coverage, and the slab's size wasn't varied for this case."], "doubts": ["Some of these results are doubtful; see the notes after them."], "reacting_bonds": {"site_and_mechanism": "the group's H moves to a surface Si atom that is three or more bonds from its site", "bonds_to_form": ["H146–Si14"], "bonds_to_break": ["As145–H146"]}, "outcome": "One saddle was found on the path.", "values": [{"quantity": "barrier", "definition": "The energy of the saddle less that of the surface before the step. The path itself starts 0.16 eV above the latter, and no barrier between those two was calculated.", "eV": {"r²SCAN+rVV10": 1.49, "HSE06-D3(BJ)": 1.6, "rev-vdW-DF2": 1.1, "RPBE": 1.19}, "agreement": "The slab's 3 methods with dispersion span 0.50 eV, or 34% of r²SCAN+rVV10's value.", "zero_point_term_to_add_eV": {"r²SCAN+rVV10": -0.11}}, {"quantity": "reverse barrier", "definition": "The energy of the saddle less that of the path's end.", "eV": {"r²SCAN+rVV10": 2.3, "HSE06-D3(BJ)": 2.34, "rev-vdW-DF2": 1.79, "RPBE": 1.83}, "agreement": "The slab's 3 methods with dispersion span 0.55 eV, or 24% of r²SCAN+rVV10's value.", "zero_point_term_to_add_eV": {"r²SCAN+rVV10": -0.13}}, {"quantity": "reaction energy", "definition": "The energy of the path's end less that of the surface before the step. It's negative where the step releases energy. The product is the minimum in which this path ends, and may not be the lowest.", "eV": {"r²SCAN+rVV10": -0.81, "HSE06-D3(BJ)": -0.74, "rev-vdW-DF2": -0.7, "RPBE": -0.63}, "agreement": "The slab's 3 methods with dispersion agree on the sign, and span 0.11 eV, or 14% of r²SCAN+rVV10's value. RPBE, without dispersion, has the same sign as r²SCAN+rVV10.", "zero_point_term_to_add_eV": {"r²SCAN+rVV10": 0.02}}, {"quantity": "reaction energy to the lowest product found", "definition": "The same equation's energy, to the lowest product found, which DFT relaxed from a form that this or a like step had reached. This case's series take this value. In it Si16 is bonded to H146, Si32, Si28 and Si15; Si27 is bonded to Si42, Si43, Si15, As145 and Si11; As145 is bonded to Si15, Si27 and Si11; H146 is bonded to Si16.", "eV": {"r²SCAN+rVV10": -0.99, "HSE06-D3(BJ)": -0.99, "rev-vdW-DF2": -1.08, "RPBE": -1.01}, "agreement": "The slab's 3 methods with dispersion agree on the sign, and span 0.09 eV, or 9% of r²SCAN+rVV10's value. RPBE, without dispersion, has the same sign as r²SCAN+rVV10."}], "rate_constants": {"about": "log₁₀ of rates in s⁻¹ over one saddle at one site, by harmonic transition-state theory. Each takes its method's energies, and r²SCAN+rVV10's quantum vibrations of the atoms that the zero-point terms cover, with those under 50 cm⁻¹ raised to that. The spread is that of the methods with dispersion. It isn't the whole error, since tunnelling, other paths, anharmonic motion and the other atoms' entropy are left out. None is given where a barrier is too low for the theory, or from a molecule that the method binds by under 3kT. They haven't been checked against measurements, and aren't rates of growth or etching.", "tables": [{"of": "From the surface before the step over the saddle.", "rates": [{"celsius": 400, "log10_per_second": {"r²SCAN+rVV10": 2.6, "HSE06-D3(BJ)": 1.8, "rev-vdW-DF2": 5.6, "RPBE": 4.9}, "spread_in_decades": 3.8}, {"celsius": 600, "log10_per_second": {"r²SCAN+rVV10": 5.1, "HSE06-D3(BJ)": 4.5, "rev-vdW-DF2": 7.4, "RPBE": 6.8}, "spread_in_decades": 2.9}, {"celsius": 800, "log10_per_second": {"r²SCAN+rVV10": 6.7, "HSE06-D3(BJ)": 6.1, "rev-vdW-DF2": 8.5, "RPBE": 8.1}, "spread_in_decades": 2.4}, {"celsius": 1000, "log10_per_second": {"r²SCAN+rVV10": 7.7, "HSE06-D3(BJ)": 7.3, "rev-vdW-DF2": 9.3, "RPBE": 8.9}, "spread_in_decades": 2.0}]}, {"of": "Backwards from the path's end over the saddle. ", "rates": [{"celsius": 400, "log10_per_second": {"r²SCAN+rVV10": -2.9, "HSE06-D3(BJ)": -3.2, "rev-vdW-DF2": 0.9, "RPBE": 0.7}, "spread_in_decades": 4.1}, {"celsius": 600, "log10_per_second": {"r²SCAN+rVV10": 0.9, "HSE06-D3(BJ)": 0.7, "rev-vdW-DF2": 3.9, "RPBE": 3.7}, "spread_in_decades": 3.2}, {"celsius": 800, "log10_per_second": {"r²SCAN+rVV10": 3.3, "HSE06-D3(BJ)": 3.2, "rev-vdW-DF2": 5.7, "RPBE": 5.6}, "spread_in_decades": 2.5}, {"celsius": 1000, "log10_per_second": {"r²SCAN+rVV10": 5.0, "HSE06-D3(BJ)": 4.8, "rev-vdW-DF2": 7.0, "RPBE": 6.9}, "spread_in_decades": 2.2}]}]}, "notes": ["The path was built on another form of the surface, to which the potential relaxed it. In DFT that lies 0.16 eV below the prepared one, whose place it takes as the reference.", "HSE06-D3(BJ)'s values are less sure, since the program warned of the surface before the step, the saddle and the path's end (dispersion reference change)."], "states": {"about": "All of these are r²SCAN+rVV10's, unless a key names another method. An atom's number is its place in the cell, and a bonded neighbour is any atom within about 1.3 times the sum of the covalent radii, which at a saddle can be a mere contact. Energies count from the surface before the step, with any arriving gas far away. An imaginary wavenumber is from DFT's curvature along a direction that the optimiser's model gave, so its size is a lower limit. Stiff vibrations are the harmonic ones above 1300 cm⁻¹, of the atoms around the reacting bonds alone. Bader's charges are left out where their basins were doubtful, and on a slab with covalent bonds between like atoms, where their signs can mislead. Löwdin's are on another scale, and are too positive by the electrons that their orbitals miss, as their mean shows. Atoms' moments are Hirshfeld's. A slab's gap and edges are those of the whole thin slab at its k-points, surface states and underside included, so they aren't the material's own. Those points omit Γ, so they can overstate even the slab's gap, and serve only to compare states. The dipole is the whole cell's, and is positive where its positive end is on top.", "in_order": [{"state": "the surface before the step", "is": "a minimum", "energy_eV": 0.0, "lengths_Å": {"H146–Si14": 3.77, "As145–H146": 1.53}, "stiff_vibrations_per_cm": [2104], "bonded_neighbours_Å": {"Si14": "Si13 2.34, Si30 2.38, Si26 2.39", "As145": "H146 1.53, Si11 2.51, Si15 2.52", "H146": "As145 1.53"}, "loewdin_charges_e": {"Si14": -0.13, "As145": 0.0, "H146": 0.02, "mean of all atoms": 0.04}, "moments_muB": {"cell": 0.0, "Si16": -0.56, "Si12": 0.56}, "gap_eV": {"r²SCAN+rVV10": 0.53, "HSE06-D3(BJ)": 0.89}, "band_edges_from_the_vacuum_eV": {"r²SCAN+rVV10": {"highest_filled": -5.18, "lowest_empty": -4.65}, "HSE06-D3(BJ)": {"highest_filled": -5.33, "lowest_empty": -4.44}}, "dipole_e_Å": -0.22}, {"state": "the path's start", "is": "a minimum", "energy_eV": 0.16, "lengths_Å": {"H146–Si14": 3.8, "As145–H146": 1.53}}, {"state": "the saddle", "is": "a saddle", "energy_eV": 1.49, "lengths_Å": {"H146–Si14": 1.81, "As145–H146": 2.13}, "angles_deg": {"As145–H146–Si14": 171}, "imaginary_wavenumber_per_cm": 856, "bonded_neighbours_Å": {"Si14": "H146 1.81, Si26 2.34, Si30 2.38, Si13 2.51", "As145": "Si15 2.45, Si11 2.62", "H146": "Si14 1.81"}, "loewdin_charges_e": {"Si14": 0.0, "As145": -0.08, "H146": -0.02, "mean of all atoms": 0.04}, "gap_eV": {"r²SCAN+rVV10": 0.33, "HSE06-D3(BJ)": 0.63}, "dipole_e_Å": -0.26}, {"state": "the path's end", "is": "a minimum", "energy_eV": -0.81, "lengths_Å": {"H146–Si14": 1.49, "As145–H146": 4.29}, "stiff_vibrations_per_cm": [2172], "bonded_neighbours_Å": {"Si14": "H146 1.49, Si30 2.36, Si26 2.36, Si13 2.39", "As145": "Si11 2.39, Si27 2.39, Si15 2.41", "H146": "Si14 1.49"}, "loewdin_charges_e": {"Si14": 0.19, "As145": -0.04, "H146": -0.04, "mean of all atoms": 0.04}, "moments_muB": {"cell": 0.0, "Si13": -0.57, "Si12": 0.54}, "gap_eV": {"r²SCAN+rVV10": 0.6, "HSE06-D3(BJ)": 0.93}, "dipole_e_Å": -0.22, "other_bonds_since_the_reactants": "Si27–As145 formed"}]}, "structures": {"about": "Positions in Å of the reacting groups and the atoms that hold them, with the vacuum along +z. The slab is periodic in its plane, so two bonded atoms may be printed a cell apart. The minima and saddles are r²SCAN+rVV10's.", "the path's start": "Si11 8.36 7.94 14.93; Si13 1.00 11.53 14.54; Si14 3.22 11.53 15.27; Si15 8.50 11.28 14.96; Si26 3.76 9.72 13.81; Si27 7.86 9.65 13.42; Si30 3.73 13.34 13.81; As145 7.80 9.60 16.72; H146 6.36 9.59 16.21", "the saddle": "Si11 8.15 8.01 15.00; Si13 1.14 11.50 14.66; Si14 3.59 11.36 15.16; Si15 8.33 11.38 14.93; Si26 3.80 9.59 13.64; Si27 7.85 9.69 13.41; Si30 3.84 13.29 13.80; As145 7.02 9.92 16.40; H146 5.13 10.73 15.87", "the path's end": "Si11 8.61 7.83 14.86; Si13 0.68 11.53 14.90; Si14 3.07 11.53 15.00; Si15 8.74 11.41 14.84; Si26 3.75 9.65 13.75; Si27 7.70 9.61 13.51; Si30 3.75 13.41 13.76; As145 7.46 9.65 15.89; H146 3.63 11.52 16.38"}, "notes_on_the_results": {"doubts": ["The program warned of the lowest product in HSE06-D3(BJ) (dispersion reference change).", "A lower electronic state turned up at the path's end, and was relaxed there. The path itself was followed in a higher one."]}, "run_times": ["relaxations with the learned potential PET-MAD and D3(BJ) (146 atoms): 34 s on 8 vCPUs (AMD EPYC).", "r²SCAN+rVV10 relaxation in our DFT code, with the learned potential PET-MAD choosing the steps, 13 runs (146 to 149 atoms): 77 to 1,365 s each on 16 vCPUs (AMD EPYC, AMD EPYC 9755, Intel Xeon).", "r²SCAN+rVV10 single point in our DFT code, with a search for lower electronic states, 14 runs (146 atoms): 155 to 867 s each on 16 vCPUs (AMD EPYC, AMD EPYC 9755, Intel Xeon).", "search for the step's paths with the learned potential PET-MAD and D3(BJ) (146 atoms): 859 s on 16 vCPUs (Intel Xeon).", "r²SCAN+rVV10 search for saddles and their ends in our DFT code, with the learned potential PET-MAD choosing the steps (146 atoms): 1,871 s on 16 vCPUs (Intel Xeon).", "rev-vdW-DF2 single point in our DFT code, with a search for lower electronic states, 2 runs (146 atoms): 110 to 395 s each on 16 vCPUs (Intel Xeon, Intel Xeon 6975P-C).", "RPBE single point in our DFT code, with a search for lower electronic states, 2 runs (146 atoms): 119 to 213 s each on 16 vCPUs (AMD EPYC 9755, Intel Xeon).", "HSE06-D3(BJ) single point in our DFT code, with a search for lower electronic states (146 atoms): 21 s on one H100.", "HSE06-D3(BJ) single point in our DFT code, with a search for lower electronic states (146 atoms): 1,035 s on 16 vCPUs (Intel Xeon).", "rev-vdW-DF2 single points on 2 structures in our DFT code, with a search for lower electronic states (146 atoms): 466 s on 16 vCPUs (AMD EPYC 9755).", "RPBE single points on 2 structures in our DFT code, with a search for lower electronic states (146 atoms): 555 s on 16 vCPUs (Intel Xeon).", "HSE06-D3(BJ) single points on 2 structures in our DFT code, with a search for lower electronic states (146 atoms): 1,462 s on 16 vCPUs (AMD EPYC).", "r²SCAN+rVV10 force constants by finite differences in our DFT code, 3 runs (146 atoms): 1,235 to 1,722 s each on 16 vCPUs (AMD EPYC, AMD EPYC 9755).", "search for the lowest product with the learned potential PET-MAD and D3(BJ) (146 atoms): 532 s on 16 vCPUs (AMD EPYC)."]}